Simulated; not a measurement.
{"formula": "CdP2", "space_group": "P4_32_12", "property": "an insulator's onset of absorption, refractive index and limiting solar efficiency", "method": {"name": "an absorption spectrum, starting from the crystal as relaxed in r²SCAN", "program": "dft", "settings": {"gap": "own", "wavelength": 589, "thickness": 500}, "run_in": "r²SCAN", "by_quantity": ["optical gap: r²SCAN with independent particles and r²SCAN's gap, where absorption reaches 1 per μm; by direct transitions alone, 0.30 eV above the indirect gap", "birefringence: r²SCAN with independent particles and r²SCAN's gap, at long wavelengths; in size", "electronic permittivity: r²SCAN with independent particles and r²SCAN's gap; a mean over directions", "refractive index: r²SCAN with independent particles and r²SCAN's gap, at long wavelengths; a mean over directions"], "in_general": "Direct transitions are summed as independent particles, usually on r²SCAN's bands, and all are moved by one shift, to the chosen method's least direct gap. Excitons, local fields, phonons and spin–orbit coupling are left out. Abbe numbers are typically a quarter too high, and absorption near the edge is often only half the measured. The DFT code gives the shifted dielectric function and the gap's transitions, from few k-points, since it interpolates by k·p theory. Our own scripts work out the absorption, indices, Kane energy and a film's limiting efficiency under NREL's ASTM G173 spectrum."}, "values": {"photon_energy_at_which_absorption_reaches_1_per_μm_in_eV": "1.96 (by direct transitions alone, 0.30 eV above the indirect gap)", "height_of_the_onset_of_absorption_above_the_band_gap_in_eV": 0.3, "Kane_energy_of_the_transition_across_the_least_direct_gap_in_eV": 0.05, "spread_of_the_onset_of_absorption_between_polarisations_in_eV": 0.04, "absorption_coefficient_at_589_nm_in_per_μm": 6.3, "limiting_solar_efficiency_of_a_film_500_nm_thick_in_%": 19.9, "refractive_index_at_589_nm": 3.84, "refractive_index_at_589_nm_if_that_lies_below_the_direct_gap": null, "long-wave_refractive_index_by_independent_particles": 3.05, "electronic_permittivity_by_independent_particles": 9.31, "birefringence_at_589_nm": 0.167, "birefringence_at_589_nm_if_that_lies_below_the_direct_gap": null, "long-wave_birefringence_by_independent_particles": 0.066, "Abbe_number": null}, "structure": {"cell": {"a": 5.318, "c": 19.835}, "sites": [["Cd", "8b", 0.1264, 0.3478, 0.2016], ["P", "8b", 0.0202, 0.0231, 0.6261], ["P", "8b", 0.1925, 0.7147, 0.4348]], "relaxed_in": "r²SCAN", "starting_structure": "a calculated one from the Materials Project"}, "notes_on_the_results": {"notes": ["Optical spectrum by independent particles, in the DFT code with r²SCAN, without excitons, local fields, phonons or spin–orbit coupling. The least direct gap is the same as in r²SCAN, 1.80 eV. The band gap in r²SCAN is 1.66 eV, and without phonons nothing is absorbed between the two.", "The transition across r²SCAN's least direct gap, at a point near k = (0.04, 0.04, 0), is weak: its Kane energy 2|p|²/m is 0.05 eV, as a mean over polarisations (0.08 across c and 0.00 along c). The first one at that point whose mean Kane energy is 1 eV or more lies 1.34 eV higher.", "Averaged over polarisations, absorption reaches 1 per μm (10⁴ cm⁻¹) at 1.96 eV, which is 0.30 eV above the band gap of 1.66 eV, and 10 per μm at 2.24 eV. At 589 nm (2.10 eV) it is 6.3 per μm.", "The polarisations' onsets lie close together: their spread, from where one reaches 1 per μm to where all do, is 0.04 eV.", "Up to 9 eV, the mean ε₂ has a peak of 14 at 4.1 eV.", "With the ions held, the mean permittivity is 9.31 in the static limit, for a long-wave index of 3.05 and a birefringence of 0.066. At 589 nm the mean refractive index is 3.84 (3.89 across c and 3.73 along c), with a birefringence of 0.167. That photon's energy lies above the direct gap, so the index there is the real part of a complex one, and can change fast with the wavelength. The mean index rises by 0.2697 from 656 to 486 nm, for an Abbe number of 10.5, which doesn't count, since the crystal absorbs at or near those wavelengths.", "Sunlight (AM1.5G) offers 23.8 mA/cm² above the band gap of 1.66 eV, of which a film 500 nm thick on a mirror, with no reflection at its front, absorbs 16.1 by direct transitions. With only the radiative loss of a perfect absorber with that gap, the film's efficiency would be 19.9%."]}, "run_times": {"this_calculation": ["r²SCAN single point with independent-particle optics, 2 runs (24 atoms, 32 k-points): 27 s (1 k-point for the optics, 41 empty bands) and 14 min (104 empty bands) on 4 vCPUs."]}}